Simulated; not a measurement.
{"series": "Br on Si's site in Si, at each charge, as a scatterer of heat", "what_changes": "the charge", "about": "These values are gathered from the members' own records, and the series may have further members that aren't given here. A pair of members is compared in the methods that have both. The methods disagree on it if two put it in opposite orders, each by more than any stated margin, and it's otherwise too close to tell if one is within that margin. Signs are counted likewise. A percentage is null where the mean size is within the margin. Agreement between methods doesn't show that they're right.", "quantities": [{"quantity": "the thermal resistivity that 1e20 defects per cm³ add at 300 K, in m K/kW", "methods_and_checks": ["Each value is from VASP's force constants in that method, our T-matrix for one defect, and phono3py's Boltzmann equation, with our own sum over the three lowest branches. HSE06 and PBEsol take part of their force constants from r²SCAN, so the three aren't independent. Scattering by free carriers is left out, and for dopants that give them the measured added resistivity is typically four times r²SCAN's. For other impurities r²SCAN's is typically off by a factor of 1.6, either way. Both missed our pass mark of 1.5. Defects nearly always lower the conductivity, so the tally of signs says little here."], "members": [{"member": "a charge of +2", "r²SCAN": 12.1, "HSE06": 12.0, "PBEsol": 12.0}, {"member": "a charge of +1", "note": "It's rough in every method, for a reason that its own record gives.", "r²SCAN": 10.6, "HSE06": 10.4, "PBEsol": 11.8}], "agreement": {"all methods": {"on_each_member's_sign": {"agree": 2, "disagree": 0}, "on_each_pair's_order": {"agree": 1, "disagree": 0}}, "HSE06 against r²SCAN": {"on_each_member's_sign": {"agree": 2, "disagree": 0}, "on_each_pair's_order": {"agree": 1, "disagree": 0}, "mean_difference": -0.15, "mean_absolute_difference_as_percent_of_the_mean_size": 1.3, "mean_absolute_difference_in_changes_between_members_as_percent_of_their_mean_size": 6.7}, "PBEsol against r²SCAN": {"on_each_member's_sign": {"agree": 2, "disagree": 0}, "on_each_pair's_order": {"agree": 1, "disagree": 0}, "mean_difference": 0.55, "mean_absolute_difference_as_percent_of_the_mean_size": 5.7, "mean_absolute_difference_in_changes_between_members_as_percent_of_their_mean_size": 86.7}}}, {"quantity": "the fall in the conductivity, as a mean over directions, at 300 K with 1e20 defects per cm³, in per cent", "methods_and_checks": ["Each value is from VASP's force constants in that method, our T-matrix for one defect, and phono3py's Boltzmann equation, with our own sum over the three lowest branches. HSE06 and PBEsol take part of their force constants from r²SCAN, so the three aren't independent. Scattering by free carriers is left out, and for dopants that give them the measured added resistivity is typically four times r²SCAN's. For other impurities r²SCAN's is typically off by a factor of 1.6, either way. Both missed our pass mark of 1.5. Defects nearly always lower the conductivity, so the tally of signs says little here."], "members": [{"member": "a charge of +2", "r²SCAN": 65.8, "HSE06": 66.7, "PBEsol": 60.5}, {"member": "a charge of +1", "note": "It's rough in every method, for a reason that its own record gives.", "r²SCAN": 62.8, "HSE06": 63.5, "PBEsol": 60.0}], "agreement": {"margin": 1.0, "all methods": {"on_each_member's_sign": {"agree": 2, "disagree": 0}, "on_each_pair's_order": {"agree": 0, "disagree": 0, "too_close_to_tell": 1}}, "HSE06 against r²SCAN": {"on_each_member's_sign": {"agree": 2, "disagree": 0}, "on_each_pair's_order": {"agree": 1, "disagree": 0}, "mean_difference": 0.8, "mean_absolute_difference_as_percent_of_the_mean_size": 1.2, "mean_absolute_difference_in_changes_between_members_as_percent_of_their_mean_size": 6.7}, "PBEsol against r²SCAN": {"on_each_member's_sign": {"agree": 2, "disagree": 0}, "on_each_pair's_order": {"agree": 0, "disagree": 0, "too_close_to_tell": 1}, "mean_difference": -4.05, "mean_absolute_difference_as_percent_of_the_mean_size": 6.3, "mean_absolute_difference_in_changes_between_members_as_percent_of_their_mean_size": 83.3}}}, {"quantity": "the guest's mean stiffness against being moved alone, as a change in per cent from that of the atom that it replaces", "methods_and_checks": ["Each value is from VASP's force constants in that method, our T-matrix for one defect, and phono3py's Boltzmann equation, with our own sum over the three lowest branches. HSE06 and PBEsol take part of their force constants from r²SCAN, so the three aren't independent. Scattering by free carriers is left out, and for dopants that give them the measured added resistivity is typically four times r²SCAN's. For other impurities r²SCAN's is typically off by a factor of 1.6, either way. Both missed our pass mark of 1.5."], "members": [{"member": "a charge of +2", "r²SCAN": -88.0, "HSE06": -87.0, "PBEsol": -85.0}, {"member": "a charge of +1", "note": "It's rough in every method, for a reason that its own record gives.", "r²SCAN": -88.0, "HSE06": -87.0, "PBEsol": -86.0}], "agreement": {"margin": 2.0, "all methods": {"on_each_member's_sign": {"agree": 2, "disagree": 0}, "on_each_pair's_order": {"agree": 0, "disagree": 0, "too_close_to_tell": 1}}, "HSE06 against r²SCAN": {"on_each_member's_sign": {"agree": 2, "disagree": 0}, "on_each_pair's_order": {"agree": 0, "disagree": 0, "too_close_to_tell": 1}, "mean_difference": 1.0, "mean_absolute_difference_as_percent_of_the_mean_size": 1.1, "mean_absolute_difference_in_changes_between_members_as_percent_of_their_mean_size": null}, "PBEsol against r²SCAN": {"on_each_member's_sign": {"agree": 2, "disagree": 0}, "on_each_pair's_order": {"agree": 0, "disagree": 0, "too_close_to_tell": 1}, "mean_difference": 2.5, "mean_absolute_difference_as_percent_of_the_mean_size": 2.8, "mean_absolute_difference_in_changes_between_members_as_percent_of_their_mean_size": null}}}]}